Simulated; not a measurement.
{"formula": "Rb4CeDy3S8", "space_group": "R-3m", "property": "effective masses", "method": {"name": "r²SCAN+rVV10 without spin–orbit coupling or phonons, as the bare bands' conductivity masses, averaged over each edge's carriers at 300 K", "program": "Our DFT code and BoltzTraP2 26.3.1", "known_error": "We have no test on magnets or on bands as narrow as its holes', whose masses depend strongly on the functional, and whose real carriers often hop as small polarons."}, "notes": ["A carrier's mass is the harmonic mean over directions.", "The distance to the next band is the least at one k-point, among the states within 0.1 eV of the edge.", "A density-of-states mass is that of one band with both spins which would hold as many carriers.", "Real 4f levels, which are left out, can lie within the gap, and then take the place of a band edge.", "The moments are held in their order, which a real crystal may have lost at 300 K. Another order, even of nearly the same energy, can halve or double a heavy mass.", "Values are capped at 50 mₑ. A heavier mass is only rough, and the interpolation's noise can make it far too light.", "The calculated cell is nearly 4 copies of a smaller one. That folds the bands, so the next band can be the same one, brought from another wavevector.", "The remaining notes are on the crystal's structure and ground state.", "Dy is calculated as trivalent, with its 4f electrons held in the core, so their moment and levels are left out. Its PAW file is pslibrary's, regenerated with an added f projector that was set by agreement with VASP.", "r²SCAN leaves the 4f electron of trivalent Ce at the Fermi level, which can make an insulator a metal. A partly filled 4f shell has several states in r²SCAN, and a calculation can end in one that is up to 0.1 eV per atom above the lowest.", "Beside the open 4f shell of trivalent Ce, Eu or Yb, the gap in r²SCAN+rVV10 usually opens at the 4f levels, and was 4 to 8 times too narrow in our tests on five oxides.", "r²SCAN+rVV10 can choose the wrong magnetic order, or give one to a crystal that really has none."], "caution": "Some of these results are doubtful; see the notes after them.", "values": {"electron_mass_mₑ": 0.64, "electron_masses_by_direction_mₑ": {"in the ab plane": 0.6, "along c": 0.74}, "electron_density_of_states_mass_mₑ": 0.88, "effective_density_of_conduction_states_at_300_K_per_cm3": 2.1e+19, "distance_to_the_next_conduction_band_of_its_spin_eV": 0.0, "distance_to_the_conduction_bottom_of_the_other_spin_eV": 0.04, "hole_mass_mₑ": "over 50", "hole_masses_by_direction_mₑ": {"in the ab plane": "over 50", "along c": "over 50"}, "hole_density_of_states_mass_mₑ": 16, "effective_density_of_valence_states_at_300_K_per_cm3": 1.6e+21, "distance_to_the_next_valence_band_of_its_spin_eV": 2.02, "distance_to_the_valence_top_of_the_other_spin_eV": 1.99}, "structure": {"cell": {"a": 8.176, "c": 22.825}, "sites": [["Rb", "3a", 0, 0, 0], ["Rb", "9e", 0.5, 0, 0], ["Ce", "3b", 0, 0, 0.5], ["Dy", "9d", 0.5, 0, 0.5], ["S", "6c", 0, 0, 0.231], ["S", "18h", 0.1621, 0.8379, 0.1015]], "relaxed_in": "r²SCAN+rVV10", "starting_structure": "a calculated one from the Alexandria database"}, "ground_state": {"method": "r²SCAN+rVV10", "program": "our DFT code", "energy_above_hull_meV_per_atom": 6, "magnetic_order_without_the_4f_moments_of_Dy": "ferromagnetic", "kind_of_order_is_decided_in_this_method": false}, "notes_on_the_results": {"notes": ["Two bands of one spin meet at the conduction bottom, to within 5 meV.", "Holes: 710 mₑ in the ab plane and 1600 along c, with a harmonic mean of 880. Their density-of-states mass, that of one band with both spins which would hold as many carriers as all their valleys do, is 16.0 mₑ. At the edge's own wavevector, the next band of its spin lies 2.02 eV lower. Among the states within 0.1 eV of the edge, that vertical distance is no smaller. The other spin's edge lies about 1.99 eV lower.", "The gap of these bands, 0.66 eV, is well under HSE06's, 2.82, so their edges may be other states than the real ones, or have other shapes.", "The conduction band may be cerium's 4f, which r²SCAN misplaces.", "The remaining notes are on the crystal's structure and ground state.", "The magnetic order is undecided, since the lowest states are too close to rank with confidence."]}, "run_times": {"this_property": ["Our DFT code, r²SCAN+rVV10 single point with band energies, 6 runs (16 atoms, 128 k-points, spin-polarised): from 51 s (bands at 45 k-points) to 2.0 min (bands at 320 k-points) on 16 vCPUs (Intel Xeon), summing to 8.4 min.", "BoltzTraP2, band interpolation and Boltzmann transport (16 atoms, 7 bands, 257 irreducible k-points): 7 s on 4 vCPUs (AMD EPYC).", "Together these used 2.3 vCPU-hours."]}}